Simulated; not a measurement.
{"formula": "Cs5ReO6", "space_group": "C2/m", "property": "relaxed structure and formation energy", "method": {"name": "r²SCAN", "program": "dft", "known_error": "On oxides and halides in our tests, it missed measured formation enthalpies by 0.07 eV per atom and volumes by 1% on average. Its competing phases and elements may have used any of our builds. Put on one zero, their energies agreed within 0.13 meV per atom in nine of ten, but about one magnetic run in fifty ended in another state."}, "notes": ["A learned potential took the relaxation's first steps, and DFT finished it. No distortion of lower symmetry was looked for, except any that an order of spins or orbitals brings, so the crystal may be unstable against one.", "The values with spin–orbit coupling rest on a further run, with no atom moved. All the others leave it out.", "The hull is built from a list of measured and predicted phases of these elements, in the same method. Most of those were relaxed by a learned potential and then loosely by DFT, which in a few left the potential's cell as it was.", "In our tests the cohesive energies of 22 transition metals missed by 0.4 eV per atom on average, and a compound carries its elements' errors in proportion.", "A label such as Cs1 counts that element's sites, in the structure's order.", "The formation energy is relative to bcc Cs, hcp Re and O₂ molecules.", "Our list of phases has no other structure of this formula, so none was compared.", "The gap in r²SCAN is typically 20 to 30% too narrow, by our tests."], "structure": {"cell": {"a": 6.94, "b": 12.063, "c": 6.686, "beta": 109.79}, "sites": [["Cs", "2a", 0, 0, 0], ["Cs", "4g", 0, 0.3375, 0], ["Cs", "4h", 0, 0.1675, 0.5], ["Re", "2d", 0, 0.5, 0.5], ["O", "4i", 0.3358, 0, 0.6783], ["O", "8j", 0.1696, 0.3891, 0.6737]], "relaxed_in": "r²SCAN", "before_relaxation": {"source": "a calculated one, made by putting other elements into a structure from the Materials Project or the Crystallography Open Database and relaxing it with the learned potential PET-OMat", "space_group": "C2/m", "cell": {"a": 7.066, "b": 12.167, "c": 6.82, "beta": 110.61}, "sites": [["Cs", "2a", 0, 0, 0], ["Cs", "4g", 0, 0.3401, 0], ["Cs", "4h", 0, 0.1678, 0.5], ["Re", "2d", 0, 0.5, 0.5], ["O", "4i", 0.3361, 0, 0.6754], ["O", "8j", 0.1705, 0.3883, 0.6749]]}}, "values": {"formation_energy_eV_per_atom": -1.766, "energy_above_hull_meV_per_atom": 0, "cohesive_energy_eV_per_atom": 4.1, "band_gap_eV": 2.71, "gap_is_direct": false, "least_direct_gap_eV": 2.75, "density_g_per_cm3": 5.97, "volume_Å3_per_atom": 21.94, "magnetic_order": "none", "formation_energy_with_spin_orbit_eV_per_atom": -1.76, "band_gap_with_spin_orbit_eV": 2.66, "least_direct_gap_with_spin_orbit_eV": 2.71, "dimensions_of_bonding": 3, "is_polar": false, "nearest_neighbours_Å": {"Re–O": 1.9, "Cs–O": 2.85}, "neighbours": {"Cs1": "6 O (4 at 2.90 and 2 at 3.67 Å) [4 more O at 4.34 to 4.38 Å]", "Cs2": "6 O (2 at 2.85, 2 at 2.88 and 2 at 3.76 Å) [4 more O at 4.30 to 4.33 Å]", "Cs3": "6 O (2 at 2.98, 2 at 2.99 and 2 at 3.01 Å)", "Re": "6 O (4 at 1.90 and 2 at 1.91 Å) [ReO₆ octahedron]", "O1": "1 Re at 1.91 Å and 5 Cs (2 at 2.85, 2 at 3.01 and 1 at 3.67 Å)", "O2": "1 Re at 1.90 Å and 5 Cs (4 at 2.88 to 2.99 and 1 at 3.76 Å)"}, "shortest_distances_of_other_pairs_Å": {"Cs–Re": 3.88, "Cs–Cs": 3.91}, "lowest_mixture_of_other_formulas": [{"formula": "Cs3ReO5", "space_group": "Cmcm", "share_of_atoms": 0.75, "formation_energy_eV_per_atom": -1.981, "structure_is_by_analogy": true}, {"formula": "Cs2O", "space_group": "R-3m", "share_of_atoms": 0.25, "formation_energy_eV_per_atom": -1.115, "structure_is_from": "the Materials Project"}], "energy_above_that_mixture_meV_per_atom": -1}, "notes_on_the_results": {"notes": ["The relaxed crystal is itself among the listed phases, one built by analogy with a form of Na₅ReO₆.", "No moments survive from a start with parallel spins.", "The band gap is indirect, from a point near k = (0.17, 0, 0.26) to the zone-boundary point k = (0, 1, 0). The least direct gap lies at Γ. Here k is in the reciprocal axes of the conventional cell."]}, "run_times": {"relaxation_and_ground_state": ["The learned potential PET-MAD, first guess at the structure, which DFT may not use (12 atoms): 10 s on 4 vCPUs (Intel Xeon).", "r²SCAN single point, 3 runs (12 atoms): from 9 s (3×3×3 k-mesh) to 23 s (135 k-points) on 4 vCPUs (Intel Xeon), summing to 49 s.", "r²SCAN relaxation (12 atoms, 36 k-points, 5 steps): 19 s on 4 vCPUs (Intel Xeon).", "r²SCAN single point with band energies (12 atoms, 36 k-points, bands at 69 k-points): 4 s on 16 vCPUs (AMD EPYC).", "r²SCAN single point with band energies (12 atoms, 36 k-points, bands at 17 k-points): 16 s on 4 vCPUs (Intel Xeon).", "r²SCAN+SOC single point with band energies (12 atoms, 3×3×3 k-mesh, bands at 10 k-points): 13 s on 16 vCPUs (Intel Xeon).", "Together these used 11 vCPU-minutes."]}}